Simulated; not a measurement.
{"formula": "Zn5Te4S", "space_group": "Imm2", "property": "point defect", "of": {"defect": "interstitial S"}, "method": {"name": "r²SCAN+rVV10 supercell at one k-point, searched from several starting structures in PBEsol, corrected for its size, and set against HSE06's band edges", "program": "VASP 6.6.1, with our DFT code for the band edges and the permittivity, and pydefect 0.10.1 for the correction"}, "notes": ["Only its likeliest places were calculated, so a lower one may have been missed. Only the nearest neighbours are listed, so longer bonds may be left out.", "The remaining notes are on the crystal's structure and ground state.", "The gap in r²SCAN+rVV10 is typically 20 to 30% too narrow, by our tests.", "With spin–orbit coupling a gap in r²SCAN+rVV10 is usually too narrow, so it needn't be nearer the real one than the gap without."], "values": {"host_band_gap_eV": 1.97, "stable_charges": [0, -2], "further_charges_may_be_stable": true, "transition_levels": [{"charges": "0/-2", "above_valence_band_eV": 1.5, "below_conduction_band_eV": 0.47}], "formation_energy_with_fermi_level_at_valence_band_top_eV": {"0": 1.82, "-2": 4.82}, "formation_energy_with_fermi_level_in_mid_gap_eV": 1.82, "growth_for_these_energies": {"favours_the_defect": "most", "chemical_potentials_from_elements_at_0_K_eV": {"S": -0.88}, "in_equilibrium_with": ["the phases into which the crystal would decompose, in its place", "elemental Te", "solid ZnS from the Materials Project", "solid ZnTe from the Materials Project"]}, "opposite_growth": {"chemical_potentials_from_elements_at_0_K_eV": {"S": -1.95}, "in_equilibrium_with": ["the phases into which the crystal would decompose, in its place", "elemental Zn", "solid ZnS from the Materials Project"], "adds_to_formation_energy_eV": 1.07}}, "structure": {"cell": {"a": 4.204, "b": 21.059, "c": 5.909}, "sites": [["Zn", "2a", 0, 0, 0], ["Zn", "4d", 0, 0.2007, 0.0522], ["Zn", "4d", 0, 0.4113, 0.0535], ["Te", "4d", 0, 0.0953, 0.2894], ["Te", "4d", 0, 0.3048, 0.2916], ["S", "2b", 0, 0.5, 0.2928]], "relaxed_in": "r²SCAN+rVV10", "starting_structure": "a calculated one, made by putting other elements into a structure from the Materials Project or the Crystallography Open Database and relaxing it with the learned potential PET-OMat"}, "ground_state": {"method": "r²SCAN+rVV10", "program": "our DFT code", "energy_above_hull_meV_per_atom": 30, "magnetic_order": "none"}, "notes_on_the_results": {"notes": ["Charges from 0 to −2 were calculated, in a supercell of 50 atoms whose images lie 10.3 Å apart. There, at one mean-value k-point, away from Γ, VASP relaxed a range of defect structures with PBEsol, and then, with r²SCAN+rVV10, the best at each charge that the defect held. A relaxation stops, often at its first step in the second functional, once it is predicted to gain under 4 meV more in the first or 8 meV in the second, and that gain is counted. One that runs out of steps may have up to 50 meV left. The size correction (after Kumagai and Oba) uses a static permittivity of 10.1 to 10.5 by axis.", "Aligned by the mean electrostatic potential, HSE06's valence-band top lies 0.25 eV below r²SCAN+rVV10's, and its conduction-band bottom 0.25 eV above r²SCAN+rVV10's, whose gap is 1.46 eV with the supercell's settings. These values leave out spin–orbit coupling, which narrows the ground state's gap by 0.16 eV. Unless it is said below, a deep level stays put while those edges move, so its depth changes by that edge's shift.", "The level (0/−2) takes more than one electron at once (negative U), and there the charge −1 lies 0.28 eV higher with its hole self-trapped (and its self-interaction taken out).", "At a charge of −2, it has 3 Zn at 2.22 to 2.28 Å, and 2 S atoms have moved 0.6 to 0.7 Å away from it. At a charge of 0, it has 1 S at 2.04 Å and 2 Zn at 2.30 to 2.33 Å, and one S atom has moved 1.0 Å away from it.", "These energies put the crystal 30 meV per atom above its competing phases of other formulas, which is within the functional's error, so it is taken as level with them, which narrows the chemical potentials' range or fixes them. From its element at 0 K, whatever else that would form, it costs 0.88 eV less.", "The following capture's numbers are only for information, and aren't settled, since one of its two states is never stable. At a charge of −1 the defect can capture an electron from the conduction-band bottom, which frees 0.75 eV. The atoms then move, and give 0.57 eV to phonons, so the emission peaks at 0.18 eV. Of that relaxation, 0.06 eV is the correction for the cell's size, mostly for the ions' polarisation beyond it. The motion and its forces are only those within the cell. By the forces that set off that motion, the phonons' mean energy is 23 meV, and so the Huang–Rhys factor is 25. That makes the band 0.27 eV wide at half its height in the cold, and 0.42 eV at 300 K. The two states' parabolas cross 0.01 eV up, which is the classical barrier to capture without light. Any error in HSE06's gap passes into these energies. This capture is at the level (−1/−2), 1.22 eV above the valence-band top and 0.75 eV below the conduction-band bottom. That isn't among the levels above, since the state at a charge of −1 misses being stable by 0.28 eV where it comes nearest. In that state the hole traps itself. 42% of its orbital is on one Te, with 15% on one S, 8% on another Te and 8% on one Zn, up to 5.1 Å away. The first Te's 4 bonds to Zn, of 2.49 to 3.11 Å, lengthen by between 0.02 and 0.57 Å. The Te moves 0.44 Å relative to those neighbours. Stiff modes rule the phonons' mean energy, so the Huang–Rhys factor is a lower bound. By these energies so much of what the capture frees goes to phonons that it would hardly give light, so its peak and width are only for information. In our tests in GaN, this method's emission peaks were 0.15 to 0.9 eV too low.", "No run was made at a positive charge, since the search stops where PBEsol shows no level of the defect's own for more holes, so such a state isn't ruled out. Its structures include those of a second search, for the crystal's doping limits, which chooses its own starting structures and charges. The best structure at a charge of −2 came from the search for a trapped hole, one of whose distortions stays when the hole is taken out. That search was then made again. Each of those new best structures, as PBEsol had it, was also relaxed at the charges beside its own, which gave a new or lower structure at a charge of −1. Such a structure was kept in place of the first search's only if r²SCAN+rVV10 put it over 0.05 eV lower, both with and without the size correction and the band edges' moves. As a check, the structure that traps the hole was relaxed in r²SCAN+rVV10 without it, at a charge of −2. It ended level with the state that is counted, or 0.01 eV above it with the size correction.", "With the Fermi level at the valence-band top, the formation energy is 3.60 eV at a charge of −1. By these runs that charge is never stable."], "on_the_method": {"known_error": "This sort of defect wasn't checked systematically, but donors' levels deeper than 0.1 eV were 0.4 eV from measured ones on average, and anion vacancies' 0.6 eV; formation energies were 0.5 eV off for Schottky and Frenkel pairs, nearly all in halides, and a like calculation of neutral oxygen vacancies was 0.8 eV off."}}, "run_times": {"this_property": ["Our DFT code, r²SCAN single point, 2 runs (10 atoms): 11 s (40 k-points) and 23 s (200 k-points) on 4 vCPUs (AMD EPYC).", "Our DFT code, r²SCAN single point with band energies, 3 runs (10 atoms): from 10 s (40 k-points, bands at 8 k-points) to 23 s (40 k-points, bands at 60 k-points) on 4 vCPUs, summing to 46 s.", "Our DFT code, HSE06 single point with band energies (10 atoms, 48 k-points, bands at 1 k-point): 91 s on 16 vCPUs (AMD EPYC).", "Our DFT code, r²SCAN DFPT Γ-point phonons, permittivity and Born charges with their ground state (10 atoms, 64 k-points, 432-point k-mesh for the density and further k-points of its own for the field's response): 7.2 min on 4 vCPUs (Intel Xeon Platinum 8488C).", "pydefect, finite-size charge corrections, 24 runs: 2 to 9 s each on 4 vCPUs, summing to 78 s.", "Its runs, timed or not, include those on the perfect crystal, and any on an element, but not those behind its hull of competing phases."]}}